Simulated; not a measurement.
{"fragment": "Ir(cyclo[CCH2CH2CHCHCH2CH2CH])(EtCp)", "formula": "IrC15H20", "abbreviations": {"EtCp": "ethylcyclopentadienyl, C7H9"}, "face": "Ir(211)", "about": "Part of a network of reactions for the thermal atomic layer deposition of Ir on itself. The slab was cut from the crystal at rev-vdW-DF2's lattice (a = 3.859 Å), and is 8.5 Å thick, with its lowest 50% of atoms held. It has (111) terraces three atoms wide, between (100) steps. In rev-vdW-DF2's tests of this slab with Cl, CO and an adatom, a finer k-mesh than the energies' moved an energy of adsorption by up to 0.008 eV (0.4%), a wider cell (where the site was the same) by 0.009 eV (0.5%), and more held layers by 0.02 eV (1.2%), where the percentages are of those energies' mean size.", "method": "Plane-wave PAW DFT. rev-vdW-DF2 made the structures and vibrations, from starts that learned potentials proposed, and r²SCAN+rVV10, optB88-vdW and RPBE are single points on those structures. optB88-vdW is close kin to rev-vdW-DF2, so their agreement shows little, and RPBE has no dispersion, so it binds large fragments too weakly. A star marks what is adsorbed. Each fragment is alone in its cell on a clean face, where a film that grows is crowded and rough. Energies are electronic, with no zero-point energy unless they say so. The slab is Ir120, with its lowest 60 atoms held, in a cell of 1.82 nm² by 27.5 Å, with a dipole correction. Its k-mesh is 2×2 shifted for structures and 2×2 shifted for energies, which are extrapolated from a Gaussian smearing of 0.2 eV. Each energy had a search for lower electronic states. rev-vdW-DF2's also tested for a magnet, and the other methods have spin only where it found one. Free molecules and solids were relaxed in rev-vdW-DF2 too, in cells and meshes of their own, and each method has one cutoff for them and the slab. Atoms count as bonded within 1.22 times the sum of their covalent radii plus 0.1 Å, and hollows of different stacking aren't told apart. Wavenumbers are with the slab held still, so by the reduced mass the stretch of a bond to one of its atoms is too low, by up to about half where that atom is much the lighter.", "search": "The learned potential PET-MAD relaxed 112 starts, which were made by docking it at random sites. It then tried 96 changes to the lowest. Another learned potential relaxed 144 more starts. DFT relaxed 5 of the proposed structures. Its state came from none of those searches' starts, but from a second search or a saddle's descent.", "known_errors": ["Against 9 binding energies of H, O and small molecules on Ru, Rh and Ir, derived from measurements, the mean absolute error was 0.33 eV (29% of the mean size) in rev-vdW-DF2, 0.49 (43%) in r²SCAN+rVV10, 0.33 (29%) in optB88-vdW and 0.29 (25%) in RPBE. In rev-vdW-DF2, all of them were too strong. RPBE's error is mostly that of NH₃ and two alkanes, which it binds too weakly or not at all. In rev-vdW-DF2, 7 differences between them of over 0.2 eV (0.61 on average) were 25% off, and 100% had the right sign. So rev-vdW-DF2 missed our pass mark (0.2 eV and 25%, with differences under 50% off and 85% right in sign). Trends between faces are barely tested. No measured case had a halogen, a precursor or a large ligand, or was on Mo or a compound.", "In all 26 whole reactions that were checked against tabulated enthalpies (of metal halides, carbonyls and RuO₄), all four methods put the way from the gaseous precursor to the film too far uphill, by a mean 1.6 to 1.9 eV a molecule (47% to 57% of the mean size). Their spread doesn't show this error, and how it's shared among the steps is unknown.", "A random 75 early fragments were searched again, about three times as hard and from another seed. In rev-vdW-DF2 that found a state over 0.1 eV lower (3% of a mean formation energy) in 6 of them, by at most 0.8 eV. The larger ones among them had had about 50 to 65 starts on PET-MAD, where later ones have 112."], "first_starts_that_became_something_else_on_PET-MAD": {"Ir(cyclo[CCH2CH2CHCHCH2CH2CH])(cyclo[C(CH2CH3)CHCCHCH])* + H*": 8, "Ir(cyclo[CCH2CH2CHCHCH2CH2CH])(cyclo[C(CH2CH3)CCHCHCH])* + H*": 2, "Ir(cyclo[CCCH2CH2CHCHCH2CH2])(cyclo[C(CH2CH3)CCHCHCH])* + 2 H*": 2, "IrH(cyclo[CCH2CH2CHCHCH2CH2CH])(cyclo[C(CH2CH3)CCHCHCH])*": 1, "others": 6}, "formation_energy_eV": {"reaction": "Ir(solid) + 15 CH4(g) → Ir(cyclo[CCH2CH2CHCHCH2CH2CH])(EtCp)* + 20 H2(g)", "rev-vdW-DF2": 10.29, "r²SCAN+rVV10": 11.32, "optB88-vdW": 10.55, "RPBE": 15.92, "range": "5.63 eV, 47% of their mean size (1.03 eV without RPBE)", "signs": "agree"}, "in_rev-vdW-DF2": {"bonded": "Ir to 5 Ir; C to 1 Ir (×4); C to 2 Ir (×2); H to 1 Ir", "bonds_to_the_slab_Å": {"Ir1–Ir(s)": [2.64, 2.65, 2.68, 2.71, 2.87], "C9–Ir(s)": [2.17], "C14–Ir(s)": [2.18], "C16–Ir(s)": [2.19], "C18–Ir(s)": [2.07, 2.17], "C27–Ir(s)": [2.23, 2.4], "C29–Ir(s)": [2.12], "H36–Ir(s)": [1.85]}, "own_bonds_Å": {"C2–C6": 1.52, "C6–C9": 1.53, "Ir1–C10": 2.18, "C9–C10": 1.5, "Ir1–C12": 2.19, "C10–C12": 1.44, "C12–C14": 1.48, "C9–C16": 1.5, "C14–C16": 1.44, "Ir1–C19": 2.18, "C18–C19": 1.49, "C19–C21": 1.51, "C21–C24": 1.54, "C24–C27": 1.53, "C27–H28": 1.15, "C27–C29": 1.46, "C29–C31": 1.53, "C18–C34": 1.52, "C31–C34": 1.55, "C34–H36": 1.17}, "bader_charge_e": -0.27, "bader_charges_e": {"Ir1": 0.21, "C2": 0.02, "C6": 0.06, "C9": -0.07, "C10": -0.1, "C12": -0.09, "C14": -0.08, "C16": -0.1, "C18": -0.2, "C19": -0.09, "C21": 0.04, "C24": 0.05, "C27": -0.18, "C29": -0.08, "C31": 0.05, "C34": 0.01}, "work_function_eV": {"clean": 5.53, "with_it": 4.2}, "d_band_centre_of_the_bonded_atoms_when_clean_eV": -2.04, "largest_move_of_a_slab_atom_Å": 0.18, "wavenumbers_cm-1": "70 75 94 97 118 130 136 140 157 171 183 201 223 236 266 293 300 328 332 360 388 408 430 440 447 503 537 560 571 585 588 657 672 745 753 757 767 771 794 815 833 843 844 876 883 893 926 943 963 964 966 981 989 1007 1020 1032 1039 1055 1063 1091 1100 1104 1121 1154 1158 1173 1177 1201 1222 1233 1238 1256 1281 1294 1295 1303 1307 1328 1334 1336 1347 1379 1386 1407 1413 1427 1429 1563 2198 2447 2560 2697 2863 2866 2893 2912 2921 2941 2948 2970 2972 2988 3019 3032 3065 3068 3090 3096", "poses_and_their_eV_above_it_on_the_structures_mesh": [["Ir to 5 Ir; C to 1 Ir (×4); C to 2 Ir (×2); H to 1 Ir", 0.0], ["Ir to 5 Ir; C to 1 Ir (×6)", 0.95], ["Ir to 4 Ir; C to 1 Ir (×5)", 0.98], ["Ir to 5 Ir; C to 1 Ir (×5)", 1.02], ["Ir to 5 Ir; C to 1 Ir (×6); H to 1 Ir", 1.27]], "structure_Å": "Ir1 0.00 0.00 0.91; C2 -2.25 -3.59 3.17; H3 -1.91 -4.03 2.20; H4 -2.83 -4.37 3.68; H5 -1.35 -3.39 3.77; C6 -3.09 -2.35 2.93; H7 -3.41 -1.95 3.92; H8 -4.01 -2.62 2.39; C9 -2.40 -1.21 2.18; C10 -1.07 -0.74 2.66; H11 -0.43 -1.38 3.27; C12 -1.04 0.70 2.70; H13 -0.35 1.29 3.31; C14 -2.37 1.20 2.32; H15 -2.76 2.16 2.68; C16 -3.19 0.06 2.02; H17 -4.28 0.05 2.12; C18 2.79 0.37 1.36; C19 1.79 -0.49 2.06; H20 1.60 -0.10 3.08; C21 2.12 -1.96 2.16; H22 2.04 -2.47 1.16; H23 1.38 -2.50 2.76; C24 3.53 -2.23 2.72; H25 3.65 -3.32 2.80; H26 3.57 -1.84 3.76; C27 4.73 -1.68 1.95; H28 5.58 -2.44 1.89; C29 5.26 -0.32 2.13; H30 6.35 -0.23 2.07; C31 4.56 0.68 3.04; H32 4.15 0.18 3.93; H33 5.29 1.42 3.40; C34 3.41 1.40 2.29; H35 2.66 1.85 2.96; H36 3.90 2.36 1.85; Ir(s) -0.29 1.47 -1.34; Ir(s) 0.25 -1.25 -1.41; Ir(s) 2.09 0.62 -0.58; Ir(s) -2.57 1.03 0.16; Ir(s) -1.94 -1.67 0.11; Ir(s) 4.45 -0.35 0.17; Ir(s) 5.12 -3.07 0.03; Ir(s) 4.01 2.42 0.00"}, "notes_on_the_results": {"doubts": ["It has a ring that lies on the slab, and holds its Ir by only one carbon, so it's well on the way to splitting."]}, "run_times": ["a search for a fragment's poses with the learned potential PET-MAD (156 atoms): 1,986 s on 16 vCPUs (AMD EPYC).", "relaxations with a learned potential, and not DFT (156 atoms): 61 s on one shared H100.", "rev-vdW-DF2 relaxation of a slab, 6 runs (120 to 156 atoms): 117 to 3,790 s each on 16 vCPUs (AMD EPYC, Intel Xeon).", "rev-vdW-DF2 single point on a slab, with a search for lower electronic states, 3 runs (120 to 156 atoms): 104 to 740 s each on 16 vCPUs (AMD EPYC).", "r²SCAN+rVV10 single point on a slab, with a search for lower electronic states, 2 runs (120 to 156 atoms): 311 to 341 s each on 16 vCPUs (AMD EPYC).", "optB88-vdW single point on a slab, with a search for lower electronic states, 2 runs (120 to 156 atoms): 120 to 138 s each on 16 vCPUs (AMD EPYC, Intel Xeon).", "RPBE single point on a slab, with a search for lower electronic states, 2 runs (120 to 156 atoms): 76 to 110 s each on 16 vCPUs (AMD EPYC).", "rev-vdW-DF2 force constants of an adsorbate by finite differences in the DFT code, 6 runs (156 atoms): 1,717 to 6,787 s each on 16 vCPUs (AMD EPYC, Intel Xeon)."]}